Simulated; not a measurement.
{"formula": "MgZnSeS", "space_group": "P3m1", "property": "Bader charges", "method": {"name": "r²SCAN, with Bader's analysis of the density", "program": "our DFT code", "known_error": "In our tests on over 100 crystals, our DFT code's and VASP's mean charges of an element differed by 0.01 e in the median, and by about 0.3 e at most, in perchlorates, where our DFT code's match a calculation with all the electrons."}, "notes": ["A Bader charge is not an oxidation state: in a salt it's usually smaller, and in an alloy it also counts how the atoms share the space.", "Our own script averages the atoms' charges, and gives any maximum of the density on a bond between two like atoms of a non-metal or metalloid to those atoms.", "The remaining notes are on the crystal's structure and ground state.", "The gap in r²SCAN is typically 20 to 30% too narrow, by our tests."], "structure": {"cell": {"a": 3.995, "c": 6.586}, "sites": [["Mg", "1a", 0, 0, 0], ["Zn", "1b", "1/3", "2/3", 0.4793], ["Se", "1b", "1/3", "2/3", 0.8512], ["S", "1a", 0, 0, 0.3727]], "relaxed_in": "r²SCAN", "starting_structure": "a calculated one from the Open Quantum Materials Database"}, "values": {"mean_charges_e": {"Mg": 1.65, "Zn": 0.96, "Se": -1.45, "S": -1.16}, "mean_basin_volumes_Å3": {"Mg": 6.4, "Zn": 14.3, "Se": 38.7, "S": 31.7}}, "ground_state": {"method": "r²SCAN", "program": "our DFT code", "energy_above_hull_meV_per_atom": 86, "magnetic_order": "none"}, "run_times": {"this_property": ["Our DFT code, r²SCAN single point with Bader charges (4 atoms, 450 k-points): 8 s on 4 vCPUs (AMD EPYC)."]}}